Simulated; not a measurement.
{"fragment": "POF3", "formula": "POF3", "face": "Ru(0001)", "about": "Part of a network of reactions for the thermal atomic layer deposition of Ru on itself. The slab was cut from the crystal at rev-vdW-DF2's lattice (a = 2.711, c = 4.276 Å), and is 6.4 Å thick, with its lowest 50% of atoms held. In rev-vdW-DF2's tests of this slab with Cl, CO and an adatom, a finer k-mesh than the energies' moved an energy of adsorption by up to 0.01 eV (0.5%), a wider cell (where the site was the same) by 0.01 eV (0.6%), and more held layers by 0.07 eV (3.3%), where the percentages are of those energies' mean size.", "method": "Plane-wave PAW DFT. rev-vdW-DF2 made the structures and vibrations, from starts that learned potentials proposed, and r²SCAN+rVV10, optB88-vdW and RPBE are single points on those structures. optB88-vdW is close kin to rev-vdW-DF2, so their agreement shows little, and RPBE has no dispersion, so it binds large fragments too weakly. A star marks what is adsorbed. Each fragment is alone in its cell on a clean face, where a film that grows is crowded and rough. Energies are electronic, with no zero-point energy unless they say so. The slab is Ru64, with its lowest 32 atoms held, in a cell of 1.02 nm² by 25 Å, with a dipole correction. Its k-mesh is 2×2 shifted for structures and 3×3 shifted for energies, which are extrapolated from a Gaussian smearing of 0.2 eV. Each energy had a search for lower electronic states. rev-vdW-DF2's also tested for a magnet, and the other methods have spin only where it found one. Free molecules and solids were relaxed in rev-vdW-DF2 too, in cells and meshes of their own, and each method has one cutoff for them and the slab. Atoms count as bonded within 1.22 times the sum of their covalent radii plus 0.1 Å, and hollows of different stacking aren't told apart. Wavenumbers are with the slab held still, so by the reduced mass the stretch of a bond to one of its atoms is too low, by up to about half where that atom is much the lighter.", "search": "The learned potential PET-MAD relaxed 112 starts, which were made by docking it at random sites. It then tried 96 changes to the lowest. Another learned potential relaxed 144 more starts. DFT relaxed 3 of the proposed structures. Its state came from none of those searches' starts, but from a second search or a saddle's descent.", "known_errors": ["Against 9 binding energies of H, O and small molecules on Ru, Rh and Ir, derived from measurements, the mean absolute error was 0.33 eV (29% of the mean size) in rev-vdW-DF2, 0.49 (43%) in r²SCAN+rVV10, 0.33 (29%) in optB88-vdW and 0.29 (25%) in RPBE. In rev-vdW-DF2, all of them were too strong. RPBE's error is mostly that of NH₃ and two alkanes, which it binds too weakly or not at all. In rev-vdW-DF2, 7 differences between them of over 0.2 eV (0.61 on average) were 25% off, and 100% had the right sign. So rev-vdW-DF2 missed our pass mark (0.2 eV and 25%, with differences under 50% off and 85% right in sign). Trends between faces are barely tested. No measured case had a halogen, a precursor or a large ligand, or was on Mo or a compound.", "A random 75 early fragments were searched again, about three times as hard and from another seed. In rev-vdW-DF2 that found a state over 0.1 eV lower (3% of a mean formation energy) in 6 of them, by at most 0.8 eV. The larger ones among them had had about 50 to 65 starts on PET-MAD, where later ones have 112."], "first_starts_that_became_something_else_on_PET-MAD": {"PF2O* + F*": 64, "PF3* + O*": 4}, "adsorption_energy_eV": {"reaction": "POF3(g) → POF3*", "rev-vdW-DF2": -0.94, "r²SCAN+rVV10": -1.06, "optB88-vdW": -0.96, "RPBE": 0.01, "range": "1.07 eV, 144% of their mean size (0.12 eV without RPBE)", "signs": "too near zero to tell"}, "formation_energy_eV": {"reaction": "H2O(g) + PH3(g) + 3 HF(g) → POF3* + 4 H2(g)", "rev-vdW-DF2": -2.69, "r²SCAN+rVV10": -3.1, "optB88-vdW": -2.87, "RPBE": -1.21, "range": "1.89 eV, 77% of their mean size (0.41 eV without RPBE)", "signs": "agree"}, "desorption": {"about": "Whole, by detailed balance with an ideal gas, assuming that every collision sticks with no barrier, on 15 sites a nm². It may react sooner. The adsorbate's atoms vibrate harmonically on a rigid slab, with imaginary modes and those under 50 cm⁻¹ raised to that, which understates the entropy of what is loosely bound.", "°C": [200, 300, 400], "rev-vdW-DF2_zero_point_change_on_adsorbing_eV": -0.04, "free_energy_of_adsorption_at_10_Pa_eV": {"rev-vdW-DF2": [0.27, 0.52, 0.76], "r²SCAN+rVV10": [0.15, 0.4, 0.64], "optB88-vdW": [0.26, 0.51, 0.75]}, "log10_rate_constant_per_s": {"rev-vdW-DF2": [6.8, 8.4, 9.5], "r²SCAN+rVV10": [5.5, 7.4, 8.6], "optB88-vdW": [6.6, 8.3, 9.4], "range": [1.3, 1.0, 0.9]}, "unbound_at_this_structure_or_too_weakly_bound_for_a_rate_in": ["RPBE"]}, "in_rev-vdW-DF2": {"bonded": "O to 2 Ru; P to 1 Ru", "bonds_to_the_slab_Å": {"O1–Ru(s)": [2.08, 2.08], "P2–Ru(s)": [2.35]}, "own_bonds_Å": {"O1–P2": 1.84, "P2–F3": 1.59, "P2–F4": 1.59, "P2–F5": 1.65}, "bader_charge_e": -0.83, "bader_charges_e": {"O1": -1.04, "P2": 2.6, "F3": -0.79, "F4": -0.79, "F5": -0.8}, "work_function_eV": {"clean": 5.3, "with_it": 5.94}, "d_band_centre_of_the_bonded_atoms_when_clean_eV": -1.46, "largest_move_of_a_slab_atom_Å": 0.06, "wavenumbers_cm-1": "42 74 86 131 182 191 259 346 377 422 487 539 644 791 826", "poses_and_their_eV_above_it_on_the_structures_mesh": [["O to 2 Ru; P to 1 Ru", 0.0], ["O to 1 Ru", 0.47]], "structure_Å": "O1 0.00 0.00 1.63; P2 1.49 -0.86 2.28; F3 1.77 0.42 3.17; F4 0.52 -1.74 3.17; F5 2.81 -1.62 2.92; Ru(s) -0.66 -1.16 0.04; Ru(s) 0.68 1.15 0.04; Ru(s) 2.08 -1.20 0.03"}, "doubts": ["Some of these results are doubtful; see the notes after them."], "notes_on_the_results": {"doubts": ["In DFT 1 of its 3 starts didn't stay whole, and the lowest of those became PF2O* + F*, so this minimum may be a high and short-lived one, whose energy is no guide to how strongly the face binds it."]}, "run_times": ["a search for a fragment's poses with the learned potential PET-MAD (69 atoms): 526 s on 16 vCPUs (AMD EPYC).", "relaxations with a learned potential, and not DFT (69 atoms): 22 s on one shared H100.", "rev-vdW-DF2 relaxation of a slab, 4 runs (64 to 69 atoms): 29 to 171 s each on 16 vCPUs (AMD EPYC).", "rev-vdW-DF2 single point on a slab, with a search for lower electronic states, 3 runs (64 to 69 atoms): 18 to 381 s each on 16 vCPUs (AMD EPYC).", "r²SCAN+rVV10 single point on a slab, with a search for lower electronic states, 2 runs (64 to 69 atoms): 115 to 214 s each on 16 vCPUs (AMD EPYC).", "optB88-vdW single point on a slab, with a search for lower electronic states, 2 runs (64 to 69 atoms): 35 to 81 s each on 16 vCPUs (AMD EPYC).", "RPBE single point on a slab, with a search for lower electronic states, 2 runs (64 to 69 atoms): 31 to 57 s each on 16 vCPUs (AMD EPYC).", "rev-vdW-DF2 force constants of an adsorbate by finite differences in the DFT code (69 atoms): 660 s on 16 vCPUs (AMD EPYC)."]}